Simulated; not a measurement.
{"formula": "Ba2InAlO5", "space_group": "P6_3/mmc", "property": "a calculation that gave no result", "of": {"calculation": "a search for hops in a learned potential", "settings": {"ion": "O", "by": "interstitial"}}, "method": {"name": "a search for hops in a learned potential, for the crystal as relaxed in r²SCAN", "program": "UPET 0.3.1, and the DFT code"}, "notes": ["The remaining notes are on the crystal's structure and ground state.", "A real form can lie above another if it is made at high pressure or temperature. DFT can also misrank two forms, as r²SCAN puts rutile above anatase, and hcp Co above bcc.", "The gap of an oxide of Zn, Cd, In or tetravalent Sn in r²SCAN is often half the real one."], "structure": {"cell": {"a": 5.86, "c": 19.765}, "sites": [["Ba", "2a", 0, 0, 0], ["Ba", "2c", "1/3", "2/3", 0.25], ["Ba", "4f", "1/3", "2/3", 0.6057], ["In", "4f", "1/3", "2/3", 0.0667], ["Al", "4e", 0, 0, 0.1631], ["O", "2b", 0, 0, 0.25], ["O", "6g", 0.5, 0, 0], ["O", "12k", 0.1633, 0.3266, 0.1338]], "relaxed_in": "r²SCAN", "starting_structure": "a measured one from the Crystallography Open Database"}, "ground_state": {"method": "r²SCAN", "program": "dft", "energy_above_hull_meV_per_atom": 18, "magnetic_order": "none"}, "notes_on_the_results": {"notes": ["No barrier is given for interstitial O, since the learned potential PET-MAD lets the extra O bond to another, as a neutral atom would and an ion wouldn't, so it may have missed the ion's own hops. So DFT had no sound path to calculate. The search ran in the learned potential PET-MAD, in a supercell of 108 atoms that repeats every 10.1 Å, with the crystal's lattice held. The interstitial and its saddles were then relaxed again in a cell of 324 atoms (17.6 Å), whose energies are given. The potential has no notion of charge. In PET-MAD the perfect supercell is slightly unstable: relaxed from small random shifts, its atoms end up to 0.42 Å from their sites, and its energy falls by 5.0 meV per atom, or 0.54 eV in all. The hops are those of the distorted supercell, with one of each kind standing for the rest. The interstitial can rest in several forms. Form A is at (0.67, 0.33, 0.25), with 5 Ba at 2.63 to 2.76 Å, 6 Al at 3.79 to 3.89 Å and 9 O at 3.22 to 3.75 Å. Form B, which is 0.57 eV higher, is at (0.30, 0.15, 0.25), with 2 Al at 2.03 Å, 2 Ba at 2.68 to 2.73 Å and 5 O at 2.45 to 2.85 Å. Form C, which is 1.43 eV higher, is a pair of O atoms 3.09 Å apart that share one O1 site. Form D, which is 1.48 eV higher, is spread out, with 3 O atoms off their sites in place of 2, whose sites span 5.86 Å. Form E, which is 1.59 eV higher, is at (0.34, 0.05, 0.20), with 1 Al at 2.09 Å and 1 O at 1.51 Å. Form F, which is 0.73 eV higher, is a pair of O atoms 3.00 Å apart that share one O1 site. Energies are counted from the interstitial's lowest form. The interstitial's lowest hops are one from form A to form B, of 1.84 Å along ⟨1 −1 0⟩, with its saddle at 0.59 eV; one from form B to form F, of 2.06 Å, at 0.73 eV; one from form B to form F, in which 2 atoms move together, by 1.14 and 1.08 Å, at 1.55 eV (0.75 in the smaller cell); one from form F to form E, in which 2 atoms move together, by 2.06 and 1.30 Å, at 1.59 eV; one from form E to form E, of 2.29 Å along a, at 1.62 eV (0.72 in the smaller cell). Of 30 candidate hops, 14 were followed to a saddle. As the potential relaxes them, without DFT, the hops that it followed to a saddle cross the crystal in the ab plane at 1.55 eV, which fails a check and may be far off. That figure doesn't count as a value. Every barrier, place, length and energy here, but the perfect crystal's, comes from structures that the learned potential relaxed and DFT didn't. The potential's own figures are also in doubt, since the top of a hop that may decide the barrier changes from 0.75 to 1.55 eV between supercells of 108 and 324 atoms. Within one search, any second potential only recalculates the energies, with no atom moved, and its figures aren't given here.", "The remaining notes are on the crystal's structure and ground state.", "The crystal lies 18 meV per atom above another structure of this formula, one built by analogy with a form of Ba₂InGaO₅, in space group Imma."]}, "run_times": {"this_calculation": ["The learned potential PET-MAD, relaxations and nudged elastic bands for an interstitial's hops, then single points of the smaller cell in PET-OMat (109 atoms, at least 14 paths, minima and saddles relaxed again with 325 atoms): 4.2 h on 16 vCPUs (AMD EPYC)."]}}